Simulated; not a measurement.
{"formula": "MnCo5Ge3", "space_group": "P6_3/mcm", "property": "magnetic ground state among collinear orders", "method": {"name": "r²SCAN", "program": "dft", "known_error": "On metals of V to Ni other than oxides and halides in our tests, it told rightly whether a magnet has a net moment or is an antiferromagnet in 82 of 96, made strong magnets' net moments 14% too large on average, and gave moments to 13 of 22 that have no magnetic order. Its competing phases and elements may have used any of our builds. Put on one zero, their energies agreed within 0.13 meV per atom in nine of ten, but about one magnetic run in fifty ended in another state."}, "notes": ["The moments are spins alone, and a site's is that within a sphere whose radius is about 0.4 of its atom's shortest bond.", "A label such as Co1 counts that element's sites, in the structure's order.", "Moments that are too large can reverse the polarisation's sign, as they do in iron.", "r²SCAN puts the magnetic metals Cr, Fe and Co too low in energy beside many of their compounds, so one that has been made can seem unstable, most of all where that element is among its competing phases.", "In our tests r²SCAN made most magnetic metals' net moments too large, a few by over half. A weak moment can be several times too large, and even a large one may not be real."], "caution": "Some of these results are doubtful; see the notes after them.", "structure": {"cell": {"a": 6.986, "c": 5.046}, "sites": [["Mn", "2b", 0, 0, 0], ["Co", "4d", "1/3", "2/3", 0], ["Co", "6g", 0.3182, 0, 0.25], ["Ge", "6g", 0.6503, 0, 0.25]], "relaxed_in": "r²SCAN", "starting_structure": "a calculated one from the Alexandria database"}, "values": {"magnetic_order": "ferrimagnetic", "kind_of_order_is_decided_in_this_method": false, "net_moment_μB_per_formula_unit": 5.2, "magnetisation_T": 0.57, "site_moments_μB": {"Mn": 3.39, "Co1": [1.47, -1.67], "Co2": 0.71, "Ge": -0.03}, "spin_polarisation_at_fermi_level_percent": -10, "list_of_orders": [{"order": "spins opposed in all of the Mn–Mn pairs at 2.50 Å, half of the Co1–Mn pairs at 4.05 Å and all of the Co1–Co1 pairs at 4.05 Å", "energy_meV_per_magnetic_atom": -27}, {"order": "the ground state's order (spins opposed in none of the Mn–Mn pairs at 2.50 Å, half of the Co1–Mn pairs at 4.05 Å and all of the Co1–Co1 pairs at 4.05 Å)", "energy_meV_per_magnetic_atom": -24}, {"order": "spins opposed in all of the Mn–Mn pairs at 2.50 Å, half of the Co1–Mn pairs at 4.05 Å and 2/3 of the Co1–Co1 pairs at 4.05 Å", "energy_meV_per_magnetic_atom": -16.4}, {"order": "parallel spins", "energy_meV_per_magnetic_atom": 0}]}, "ground_state": {"method": "r²SCAN", "program": "dft", "energy_above_hull_meV_per_atom": 149}, "notes_on_the_results": {"notes": ["By their coarse meshes of k-points, the list's energies can be several meV off.", "The polarisation is averaged over about 0.1 eV, and is negative since it favours the minority spin.", "The magnetic order is undecided, since the lowest states are too close to rank with confidence. One of them has a net moment of 0.7 μB per formula unit, and the values are for another. Spins are parallel out to 2.56 Å, and opposed in half of the Co1–Co2 pairs at 2.70 Å and in none of the Co2–Co2 pairs at 3.36 Å.", "This is the lowest state found from 52 collinear starts. The list's distances and energies, per Mn or Co atom, are from rougher runs with fewer k-points, on the structure relaxed from parallel spins. With the two compared states relaxed and with the full k-points, this state lies 33 meV per Mn or Co atom below parallel spins. The order that is lowest in the list ends 2.0 meV per Mn or Co atom above this one. The list leaves out further states, from −15.3 up.", "In its magnetic order, a distortion shifts atoms by up to 0.06 Å, which is averaged out in the structure that is given."]}}